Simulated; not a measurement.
{"formula": "EuCuTeF", "space_group": "P4/nmm", "property": "magnetic ground state among collinear orders", "method": {"name": "r²SCAN", "program": "dft", "known_error": "On compounds whose moments are Eu's in our tests, it told rightly whether a magnet has a net moment or is an antiferromagnet in 40 of 65, gave a net moment to 25 of the 51 antiferromagnets, and gave moments to all 6 that have no magnetic order. Its competing phases and elements may have used one too. Put on one zero, their energies agreed within 0.13 meV per atom in nine of ten, but about one magnetic run in fifty ended in another state."}, "notes": ["The moments are spins alone, and a site's is that within a sphere whose radius is about 0.4 of its atom's shortest bond.", "The values with spin–orbit coupling rest on a further run, with no atom moved and the spins started along c. All the others leave it out.", "r²SCAN can make the volume of a compound of divalent Eu 5% too small.", "r²SCAN puts europium's filled 4f states too high, so the real gap may be much wider than r²SCAN's.", "With spin–orbit coupling a gap in r²SCAN is usually too narrow, so it needn't be nearer the real one than the gap without."], "caution": "Some of these results are doubtful; see the notes after them.", "structure": {"origin_choice": 2, "cell": {"a": 4.205, "c": 9.148}, "sites": [["Eu", "2c", 0.25, 0.25, 0.3493], ["Cu", "2a", 0.75, 0.25, 0], ["Te", "2c", 0.25, 0.25, 0.8232], ["F", "2b", 0.75, 0.25, 0.5]], "relaxed_in": "r²SCAN", "starting_structure": "a calculated one from the Materials Project"}, "values": {"magnetic_order": "ferromagnetic", "kind_of_order_is_decided_in_this_method": false, "net_moment_μB_per_formula_unit": 7.0, "magnetisation_T": 1.01, "site_moments_μB": {"Eu": 6.76}, "with_spin_orbit": {"sizes_of_spin_moments_μB": {"Eu": 6.73}, "net_spin_moment_μB_per_formula_unit": 6.98}, "without_it_on_the_same_k_points": {"sizes_of_spin_moments_μB": {"Eu": 6.76}, "net_spin_moment_μB_per_formula_unit": 7.0}, "list_of_orders": [{"order": "spins opposed in half of the Eu–Eu pairs at 4.06 Å, all at 4.21 Å and half at 7.05 Å", "energy_meV_per_magnetic_atom": -0.1}, {"order": "parallel spins", "energy_meV_per_magnetic_atom": 0}, {"order": "spins opposed in all of the Eu–Eu pairs at 4.06 Å, none at 4.21 Å and none at 7.05 Å", "energy_meV_per_magnetic_atom": 0.1}, {"order": "spins opposed in all of the Eu–Eu pairs at 4.06 Å, none at 4.21 Å and all at 7.05 Å", "energy_meV_per_magnetic_atom": 0.7}]}, "ground_state": {"method": "r²SCAN", "program": "dft", "energy_above_hull_meV_per_atom": 37}, "notes_on_the_results": {"notes": ["By their coarse meshes of k-points, the list's energies can be several meV off.", "Going by its formulas, the lowest mixture of competing phases holds more trivalent Eu than the crystal does. r²SCAN binds that ion too weakly, and so puts the crystal too low against that mixture.", "The magnetic order is undecided, since the lowest states are too close to rank with confidence. One of them has opposed spins and no net moment, and the values are for another.", "This is the lowest state found from six collinear starts. The list's distances and energies, per Eu, are from rougher runs with fewer k-points, on the structure relaxed from parallel spins. With the full k-points, and relaxed only where that promised a gain, the best other state lies within 0.1 meV per Eu of it. The gap depends on the order: in r²SCAN and on the same k-points, another state, with opposed spins and no net moment, has a gap that is 0.06 eV wider. The list leaves out further states, from +0.9 up."]}}